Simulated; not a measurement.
{"formula": "Gd2Ge2O7", "space_group": "Fd-3m", "property": "electric field gradients and quadrupole couplings", "method": {"name": "r²SCAN", "program": "dft", "known_error": "In our tests on 74 crystals, none a known magnet or with a U, 83 quadrupole couplings lay typically 10% from the measured ones, but small ones can be far off, and in four salts with nearly degenerate d orbitals Fe's Mössbauer splittings were mostly 1.6 to 3 times too large."}, "notes": ["The gradients are for atoms at rest. Vzz is the tensor's principal value of largest size. A coupling is the size of eQVzz/h, for the isotope's tabulated quadrupole moment Q (Stone, IAEA, INDC(NDS)-0833, 2021). A site's number counts its element's sites in the structure's order.", "Spin–orbit coupling is left out, which can move the gradients at and beside Gd. In our tests it moved some heavy elements' by next to nothing, and Bi's in Bi₂Se₃ by over half.", "The gradient at Gd is less sure than the known error says: in our tests on three metals, Gd's was 0.4 to 1.6 times the measured one.", "The gradients are those of the magnetic state, whose order, uneven filling of the orbitals or slight distortion can give a site a gradient or an asymmetry that the structure's symmetry forbids. Where it makes a site's atoms differ, the largest is given. An NQR line leaves out the hyperfine field of that order, which would split it.", "The remaining notes are on the crystal's structure and ground state.", "The gap in r²SCAN is typically 20 to 30% too narrow, by our tests.", "r²SCAN can choose the wrong magnetic order, or give one to a crystal that really has none."], "caution": "The crystal's structure or ground state is in some doubt; see the notes after the results.", "values": {"sites": {"Gd": {"Vzz_1e21_V_per_m2": -25.9, "asymmetry": 0.0, "isotope": "155Gd", "quadrupole_coupling_size_MHz": 796, "highest_NQR_line_MHz": 398}, "Ge": {"Vzz_1e21_V_per_m2": 1.01, "asymmetry": 0.0, "isotope": "73Ge", "quadrupole_coupling_size_MHz": 4.8, "highest_NQR_line_MHz": 0.8}, "O1": {"Vzz_1e21_V_per_m2": 0.006, "asymmetry": 0.0, "Vzz_axis": "along ⟨100⟩", "isotope": "17O", "quadrupole_coupling_size_MHz": 0.0036, "highest_NQR_line_MHz": 0.0011}, "O2": {"Vzz_1e21_V_per_m2": 7.65, "asymmetry": 0.79, "Vzz_axis": "along ⟨110⟩", "isotope": "17O", "quadrupole_coupling_size_MHz": 4.74, "highest_NQR_line_MHz": 1.3}}}, "structure": {"origin_choice": 2, "cell": {"a": 10.005}, "sites": [["Gd", "16c", 0, 0, 0], ["Ge", "16d", 0.5, 0.5, 0.5], ["O", "8a", 0.125, 0.125, 0.125], ["O", "48f", 0.4252, 0.125, 0.125]], "relaxed_in": "r²SCAN", "starting_structure": "a guess, made by putting other elements into another crystal's structure, and relaxing or resizing it with learned potentials"}, "ground_state": {"method": "r²SCAN", "program": "dft", "energy_above_hull_meV_per_atom": 10, "magnetic_order": "antiferromagnetic"}, "notes_on_the_results": {"notes": ["By Löwdin's projections, O1's p orbital along the axis of Vzz holds 1.64 electrons, and the two across it 1.64 each on average; O2's p orbital along the axis of Vzz holds 1.54 electrons, and the two across it 1.74 each on average. These counts move charge from anions to cations, so they compare only between sites with like neighbours, and to about 0.03 electron. In our tests an imbalance of under 0.2 electron followed the gradient poorly.", "The structure's symmetry would allow no gradient at O1, but the magnetic order, or a distortion too slight to be shown, breaks that symmetry.", "The remaining notes are on the crystal's structure and ground state.", "The crystal lies 10 meV per atom above another structure of this formula, one from OQMD in space group P4_12_12."]}, "run_times": {"this_property": ["r²SCAN single point with electric field gradients (22 atoms, 6×6×6 k-mesh, spin-polarised): 37 s on 16 vCPUs (AMD EPYC).", "r²SCAN single point (22 atoms, 6×6×6 k-mesh, spin-polarised): 45 s on 16 vCPUs (AMD EPYC).", "Together these used 22 vCPU-minutes."]}}